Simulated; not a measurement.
{"formula": "RbLi3Np2S6", "space_group": "C2/m", "property": "relaxed structure and formation energy", "method": {"name": "r²SCAN+rVV10", "program": "dft", "known_error": "On compounds of Pa to Cm in our tests, with or without rVV10, it missed over 50 measured formation enthalpies by 0.07 to 0.08 eV per atom and 147 volumes by 2.2% on average."}, "notes": ["A learned potential took the relaxation's first steps, and DFT finished it. No distortion of lower symmetry was looked for, except any that an order of spins or orbitals brings, so the crystal may be unstable against one.", "The values with spin–orbit coupling rest on a further run, with no atom moved and the spins started along c. All the others leave it out. With Pa to Cm we haven't tested the coupling's effect on the formation energy against measurement, and it can differ much between functionals and between programs.", "The hull is built from a list of measured and predicted phases of these elements, in the same method. Most of those were relaxed by a learned potential and then loosely by DFT, which in a few left the potential's cell as it was.", "In our tests the cohesive energies of Th to Cm missed by up to 1 eV per atom.", "A label such as Li1 counts that element's sites, in the structure's order.", "The formation energy is relative to bcc Rb, bcc Li, α-Np and orthorhombic S₈.", "Our list of phases has no other structure of this formula, so none was compared.", "A partly filled 5f shell has several states in r²SCAN, and a calculation can end in one that is up to 0.1 eV per atom above the lowest, with another gap and another ranking of the magnetic orders.", "The moments on neptunium are the spins alone, without the orbital moment, which opposes the spin and is usually as large or larger. The real moments on neptunium, and their order, may be quite different, or they may vanish.", "Neptunium has no stable isotope, so this crystal is radioactive.", "With spin–orbit coupling a gap in r²SCAN+rVV10 is usually too narrow, so it needn't be nearer the real one than the gap without.", "r²SCAN+rVV10 can choose the wrong magnetic order, or give one to a crystal that really has none."], "values": {"formation_energy_eV_per_atom": -1.625, "energy_above_hull_meV_per_atom": 93, "cohesive_energy_eV_per_atom": 4.46, "band_gap_eV": 0.91, "gap_is_direct": false, "least_direct_gap_eV": 1.04, "density_g_per_cm3": 4.4, "volume_Å3_per_atom": 24.31, "magnetic_order": "antiferromagnetic", "kind_of_order_is_decided_in_this_method": true, "net_moment_μB_per_formula_unit": 0.0, "formation_energy_with_spin_orbit_eV_per_atom": -1.602, "band_gap_with_spin_orbit_eV": 0.76, "dimensions_of_bonding": 3, "is_polar": false, "nearest_neighbours_Å": {"Li–S": 2.4, "Np–S": 2.55, "Rb–S": 3.33}, "neighbours": {"Rb": "6 S (4 at 3.33 and 2 at 3.34 Å)", "Li1": "6 S (2 at 2.54 and 4 at 2.82 Å) [LiS₆ octahedron, uneven bonds]", "Li2": "4 S (1 at 2.40, 1 at 2.48 and 2 at 2.59 Å) [LiS₄, with angles of 96, 99, 102 and 157°]", "Np": "6 S at 2.55 to 2.81 Å [NpS₆ octahedron, uneven bonds, angles 82 to 100°]", "S1": "3 Li (1 at 2.54 and 2 at 2.59 Å) and 3 Np (1 at 2.76 and 2 at 2.81 Å)", "S2": "1 Li at 2.48 Å, 2 Np at 2.66 Å and 1 Rb at 3.34 Å", "S3": "3 Li (1 at 2.40 and 2 at 2.82 Å), 1 Np at 2.55 Å and 2 Rb at 3.33 Å"}, "shortest_distances_of_other_pairs_Å": {"Li–Li": 3.51, "Li–Np": 3.6}, "lowest_mixture_of_other_formulas": [{"formula": "RbLiNpS3", "space_group": "Cmcm", "share_of_atoms": 0.409, "formation_energy_eV_per_atom": -1.751, "structure_is_from": "OQMD"}, {"formula": "Li2S", "space_group": "Fm-3m", "share_of_atoms": 0.273, "formation_energy_eV_per_atom": -1.511, "structure_is_from": "the Materials Project"}, {"formula": "Np3S5", "space_group": "Pnma", "share_of_atoms": 0.182, "formation_energy_eV_per_atom": -2.07, "structure_is_from": "the Materials Project"}, {"formula": "RbNp2S6", "space_group": "Immm", "share_of_atoms": 0.136, "formation_energy_eV_per_atom": -1.56, "structure_is_from": "OQMD"}], "energy_above_that_mixture_meV_per_atom": 93}, "structure": {"cell": {"a": 15.833, "b": 4.015, "c": 9.265, "beta": 97.93}, "sites": [["Rb", "2a", 0, 0, 0], ["Li", "2c", 0, 0, 0.5], ["Li", "4i", 0.3525, 0, 0.2794], ["Np", "4i", 0.3327, 0, 0.6616], ["S", "4i", 0.1618, 0, 0.5489], ["S", "4i", 0.201, 0, 0.1667], ["S", "4i", 0.4951, 0, 0.7118]], "relaxed_in": "r²SCAN+rVV10", "before_relaxation": {"source": "a calculated one from the Alexandria database", "space_group": "C2/m", "cell": {"a": 15.78, "b": 3.994, "c": 9.627, "beta": 98.48}, "sites": [["Rb", "2a", 0, 0, 0], ["Li", "2c", 0, 0, 0.5], ["Li", "4i", 0.3524, 0, 0.2951], ["Np", "4i", 0.3318, 0, 0.6553], ["S", "4i", 0.1622, 0, 0.5429], ["S", "4i", 0.2009, 0, 0.1801], ["S", "4i", 0.4948, 0, 0.7092]]}}, "notes_on_the_results": {"notes": ["Through its 6 S, Li1 shares edges with 6 Li and 4 Np, and corners with 2 Np. Through its 4 S, Li2 shares edges with 2 Li and 3 Np, and corners with 2 Li (Li–S–Li 102°) and 3 Np. Through its 6 S, Np shares edges with 5 Li and 4 Np, and corners with 4 Li. That count leaves out Rb.", "Its gap is called direct or indirect in the zone of the magnetic cell, which is twice as large as the crystal's primitive cell and folds its bands. r²SCAN puts the filled 5f levels of neptunium too high and the empty ones too low, so the real gap may be much wider than r²SCAN's."]}, "run_times": {"relaxation_and_ground_state": ["The learned potential PET-OMat, first guess at the structure, which DFT may not use (12 atoms): 14 s on 4 vCPUs (Intel Xeon).", "r²SCAN+rVV10 single point, 2 runs (12 atoms): 44 s (80 k-points, light settings) and 3.8 min (36 k-points, spin-polarised) on 4 vCPUs (Intel Xeon).", "r²SCAN+rVV10 single point, 13 runs (spin-polarised): from 44 s (12 atoms, 80 k-points, light settings) to 5.5 min (24 atoms, 80 k-points) on 16 vCPUs (Intel Xeon), summing to 39 min.", "r²SCAN+rVV10 relaxation, 2 runs (spin-polarised): 4.8 min (12 atoms, 81 k-points, 9 steps) and 5.3 min (24 atoms, 40 k-points, 6 steps) on 16 vCPUs (Intel Xeon).", "r²SCAN+rVV10 single point with band energies, 3 runs (24 atoms, spin-polarised): from 3.1 min (24 k-points, bands at 13 k-points) to 6.0 min (80 k-points, bands at 99 k-points) on 16 vCPUs (Intel Xeon), summing to 13 min.", "r²SCAN+rVV10+SOC single point with band energies, 2 runs (24 atoms, 24 k-points): 20 min (bands at 13 k-points) and 44 min (with a search for the band edges over many further k-points) on 16 vCPUs (Intel Xeon).", "Together these used 34 vCPU-hours."]}}